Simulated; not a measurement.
{"formula": "AgV4Te8", "space_group": "F-43m", "property": "magnetocrystalline anisotropy and orbital moments", "method": {"name": "r²SCAN with spin–orbit coupling, by second variation with a local stand-in for r²SCAN's exchange–correlation kernel in the spins' response", "program": "dft", "known_error": "We haven't tested its orbital moments against measurements."}, "notes": ["Orbital moments are means over a site's atoms, within atomic spheres, in second variation, and positive where parallel to the atom's spin.", "The finest k-mesh has 125 points, with 185 empty bands and a smearing of 0.1 eV.", "An element's sites are numbered as they come in the structure.", "The remaining notes are on the crystal's structure and ground state.", "r²SCAN+rVV10 can give a metal moments that are too large, or that the real one lacks, and can choose the wrong order."], "caution": "The crystal's structure or ground state is in some doubt; see the notes after the results.", "structure": {"cell": {"a": 11.064}, "sites": [["Ag", "4a", 0, 0, 0], ["V", "16e", 0.3912, 0.3912, 0.3912], ["Te", "16e", 0.1397, 0.1397, 0.1397], ["Te", "16e", 0.6305, 0.6305, 0.6305]], "relaxed_in": "r²SCAN+rVV10", "starting_structure": "a calculated one from the Alexandria database"}, "values": {"anisotropy_constant_MJ_per_m3": null, "spin_magnetisation_T": 0.24, "orbital_moments_μB": {"spins along a": {"Ag": -0.007, "V": -0.006, "Te1": -0.01, "Te2": 0.005}}}, "ground_state": {"method": "r²SCAN+rVV10", "program": "dft", "energy_above_hull_meV_per_atom": 71, "magnetic_order": "ferromagnetic"}, "notes_on_the_results": {"notes": ["Spin–orbit coupling is added to the collinear state by second variation. In r²SCAN the spin moments within atomic spheres are V 1.81, Te1 −0.08, Te2 −0.15 μB.", "The crystal and its order are cubic, so to second order in the coupling no direction is favoured. The fourth-order constant that is left isn't calculated. In a metal it is usually some hundredths of a MJ/m³, but can be much more where an atom has a large orbital moment.", "The remaining notes are on the crystal's structure and ground state.", "The V ions lie on a symmetry axis and, by a rough count from the net moment, may have their d level partly filled, and no run started from a Jahn–Teller distortion that alternates from ion to ion. So r²SCAN+rVV10 could have missed a gap that needs such a distortion, or an order of the orbitals or charges."]}, "run_times": {"this_property": ["r²SCAN single point with force-theorem magnetic anisotropy (13 atoms, 5×5×5 k-mesh, spin-polarised): 2.0 min on 4 vCPUs (AMD EPYC)."]}}